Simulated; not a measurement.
{"formula": "LiGaMo2O8", "space_group": "P-1", "property": "relaxed structure and formation energy", "method": {"name": "r²SCAN", "program": "dft", "known_error": "On oxides and halides in our tests, it missed measured formation enthalpies by 0.07 eV per atom and volumes by 1% on average. Its competing phases and elements may have used any of our builds. Put on one zero, their energies agreed within 0.13 meV per atom in nine of ten, but about one magnetic run in fifty ended in another state."}, "notes": ["A learned potential took the relaxation's first steps, and DFT finished it. No distortion of lower symmetry was looked for, except any that an order of spins or orbitals brings, so the crystal may be unstable against one.", "The hull is built from a list of measured and predicted phases of these elements, in the same method. Most of those were relaxed by a learned potential and then loosely by DFT, which in a few left the potential's cell as it was.", "In our tests the cohesive energies of 22 transition metals missed by 0.4 eV per atom on average, and a compound carries its elements' errors in proportion.", "A label such as Mo1 counts that element's sites, in the structure's order.", "The formation energy is relative to bcc Li, α-Ga, bcc Mo and O₂ molecules.", "Our list of phases has no other structure of this formula, so none was compared.", "In a wide-gap oxide of Ti, V, Nb, Ta, Mo or W, the gap in r²SCAN is typically 0 to 15% below the measured edge of absorption, by our tests."], "values": {"formation_energy_eV_per_atom": -2.155, "energy_above_hull_meV_per_atom": 0, "cohesive_energy_eV_per_atom": 5.36, "band_gap_eV": 3.95, "gap_is_direct": false, "least_direct_gap_eV": 4.0, "density_g_per_cm3": 4.21, "volume_Å3_per_atom": 13.02, "magnetic_order": "none", "dimensions_of_bonding": 3, "is_polar": false, "nearest_neighbours_Å": {"Mo–O": 1.71, "Ga–O": 1.93, "Li–O": 1.97}, "neighbours": {"Li": "5 O at 1.97 to 2.23 Å", "Ga": "6 O at 1.93 to 2.01 Å [GaO₆ octahedron, angles 79 to 100°]", "Mo1": "4 O at 1.74 to 1.79 Å [MoO₄ tetrahedron, angles 105 to 113°]", "Mo2": "5 O (2 at 1.71, 2 at 1.87 and 1 at 2.50 Å) [1 more O at 2.63 Å]", "O1, O4 and O5": "1 Mo at 1.71 to 1.74 Å and 1 Li at 1.97 to 2.10 Å", "O2 and O3": "1 Mo at 1.77 to 1.78 Å and 1 Ga at 1.93 to 1.97 Å (Mo–O–Ga 144 to 161°)", "O6": "1 Mo at 1.79 Å, 1 Ga at 2.00 Å and 1 Li at 2.19 Å", "O7": "1 Mo at 1.87 Å and 2 Ga at 1.93 and 2.01 Å", "O8": "2 Mo at 1.87 and 2.50 Å, 1 Ga at 1.93 Å and 1 Li at 2.23 Å"}, "shortest_distances_of_other_pairs_Å": {"Ga–Ga": 3.05, "Li–Ga": 3.19, "Ga–Mo": 3.28, "Li–Mo": 3.4, "Mo–Mo": 3.52, "Li–Li": 3.77}, "lowest_mixture_of_other_formulas": [{"formula": "Ga2Mo3O12", "space_group": "Pbcn", "share_of_atoms": 0.708, "formation_energy_eV_per_atom": -2.079, "structure_is_by_analogy": true}, {"formula": "Li2MoO4", "space_group": "R-3", "share_of_atoms": 0.292, "formation_energy_eV_per_atom": -2.323, "structure_is_from": "the Materials Project"}], "energy_above_that_mixture_meV_per_atom": -5}, "measured": ["Measured at 293 K: a = 6.723 Å, b = 7.098 Å, c = 7.258 Å, α = 90.91°, β = 110.65° and γ = 105.25° (Lee et al., Acta Crystallographica C, 2007; COD 2016393). The relaxed volume is 0.7% larger. In the measured cell, the relaxed fractional coordinates put every atom within 0.13 Å of its measured place.", "Measured on LiGa(MoO4)2 (phase not stated): density 4.13 g/cm³ (single crystal).", "Measured: volume 12.93 Å³/atom (293 K, diffraction)."], "structure": {"cell": {"a": 6.719, "b": 7.09, "c": 7.309, "alpha": 91.03, "beta": 110.51, "gamma": 105.15}, "sites": [["Li", "2i", 0.229, 0.0518, 0.2496], ["Ga", "2i", 0.4048, 0.5998, 0.8199], ["Mo", "2i", 0.1774, 0.5334, 0.2842], ["Mo", "2i", 0.3314, 0.0755, 0.7872], ["O", "2i", 0.0914, 0.9822, 0.8299], ["O", "2i", 0.1146, 0.5518, 0.8465], ["O", "2i", 0.2412, 0.5396, 0.5404], ["O", "2i", 0.2525, 0.0753, 0.5381], ["O", "2i", 0.2807, 0.773, 0.2411], ["O", "2i", 0.3119, 0.3679, 0.2252], ["O", "2i", 0.422, 0.3414, 0.8887], ["O", "2i", 0.4812, 0.8837, 0.8462]], "relaxed_in": "r²SCAN", "before_relaxation": {"source": "a measured one from the Crystallography Open Database", "space_group": "P-1", "cell": {"a": 6.723, "b": 7.098, "c": 7.258, "alpha": 90.91, "beta": 110.65, "gamma": 105.25}, "sites": [["Li", "2i", 0.229, 0.052, 0.2321], ["Ga", "2i", 0.4027, 0.5993, 0.82], ["Mo", "2i", 0.1785, 0.5351, 0.282], ["Mo", "2i", 0.3306, 0.0752, 0.7914], ["O", "2i", 0.0929, 0.9831, 0.8369], ["O", "2i", 0.1128, 0.55, 0.8484], ["O", "2i", 0.239, 0.5413, 0.5394], ["O", "2i", 0.2492, 0.0715, 0.5399], ["O", "2i", 0.2837, 0.7742, 0.2386], ["O", "2i", 0.3125, 0.3679, 0.2262], ["O", "2i", 0.419, 0.3422, 0.8865], ["O", "2i", 0.4794, 0.8815, 0.8496]]}}, "notes_on_the_results": {"notes": ["Through its 5 O, Li shares an edge with 1 Ga, and corners with 6 Mo. Through its 6 O, Ga shares edges with 1 Li, 1 Ga and 1 Mo, and corners with 5 Mo. Through its 4 O, Mo1 shares corners with 2 Li and 3 Ga. Through its 5 O, Mo2 shares edges with 1 Ga and 1 Mo, and corners with 4 Li and 2 Ga.", "The relaxed crystal is itself among the listed phases, one from the Materials Project, and the Materials Project or the COD lists a sample in its space group.", "No moments survive from a start with parallel spins.", "The band gap is indirect, from a point near k = (−0.66, 0.41, 0.41) to a point near k = (0.04, 0.25, 0.08). The least direct gap lies at a point near k = (0.05, 0.42, −0.25). Here k is in the reciprocal axes of the conventional cell."]}, "run_times": {"relaxation_and_ground_state": ["The learned potential PET-MAD, first guess at the structure, which DFT may not use (24 atoms): 13 s on 4 vCPUs (Intel Xeon).", "r²SCAN single point, 2 runs (24 atoms): 16 s (36 k-points, spin-polarised) and 38 s (140 k-points) on 4 vCPUs.", "r²SCAN relaxation (24 atoms, 36 k-points, 7 steps): 9 s on 16 vCPUs (AMD EPYC).", "r²SCAN single point with band energies, 2 runs (24 atoms, 36 k-points): 6 s (bands at 45 k-points) and 21 s (bands at 146 k-points) on 16 vCPUs.", "r²SCAN single point with band energies (24 atoms, 36 k-points, bands at 30 k-points): 22 s on 4 vCPUs (Intel Xeon 6975P-C).", "Together these used 16 vCPU-minutes."]}}